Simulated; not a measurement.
{"formula": "TaRuSb", "space_group": "F-43m", "property": "Bader charges", "method": {"name": "r²SCAN, with Bader's analysis of the density", "program": "our DFT code", "known_error": "In our tests on over 100 crystals, our DFT code's and VASP's mean charges of an element differed by 0.01 e in the median, and by about 0.3 e at most, in perchlorates, where our DFT code's match a calculation with all the electrons."}, "notes": ["A Bader charge is not an oxidation state: in a salt it's usually smaller, and in an alloy it also counts how the atoms share the space.", "Our own script averages the atoms' charges, and gives any maximum of the density on a bond between two like atoms of a non-metal or metalloid to those atoms.", "The values leave out spin–orbit coupling."], "caution": "The crystal's structure or ground state is in some doubt; see the notes after the results.", "values": {"mean_charges_e": {"Ta": 1.33, "Ru": -1.21, "Sb": -0.12}, "mean_basin_volumes_Å3": {"Ta": 15.8, "Ru": 20.1, "Sb": 22.4}}, "structure": {"cell": {"a": 6.154}, "sites": [["Ta", "4a", 0, 0, 0], ["Ru", "4c", 0.25, 0.25, 0.25], ["Sb", "4b", 0.5, 0.5, 0.5]], "relaxed_in": "r²SCAN", "starting_structure": "a calculated one from the Materials Project"}, "ground_state": {"method": "r²SCAN", "program": "our DFT code", "energy_above_hull_meV_per_atom": 0, "magnetic_order": "none"}, "notes_on_the_results": {"notes": ["The remaining notes are on the crystal's structure and ground state.", "Without spin–orbit coupling, a narrow gap in r²SCAN of a compound of Sb, Te, Hg or Tl can be too wide as well as too narrow."]}, "run_times": {"this_property": ["Our DFT code, r²SCAN single point with Bader charges (3 atoms, 9×9×9 k-mesh): 6 s on 4 vCPUs (AMD EPYC)."]}}